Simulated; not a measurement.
{"formula": "Ca2BeGe2O7", "space_group": "P-42_1m", "property": "relaxed structure and formation energy", "method": {"name": "r²SCAN", "program": "dft", "known_error": "On oxides and halides in our tests, it missed measured formation enthalpies by 0.07 eV per atom and volumes by 1% on average. Its competing phases and elements may have used any of our builds. Put on one zero, their energies agreed within 0.13 meV per atom in nine of ten, but about one magnetic run in fifty ended in another state."}, "notes": ["A learned potential took the relaxation's first steps, and DFT finished it. No distortion of lower symmetry was looked for, except any that an order of spins or orbitals brings, so the crystal may be unstable against one.", "The hull is built from a list of measured and predicted phases of these elements, in the same method. Most of those were relaxed by a learned potential and then loosely by DFT, which in a few left the potential's cell as it was.", "A label such as O1 counts that element's sites, in the structure's order.", "The formation energy is relative to fcc Ca, hcp Be, diamond Ge and O₂ molecules.", "Our list of phases has no other structure of this formula, so none was compared.", "The gap in r²SCAN is typically 20 to 30% too narrow, by our tests."], "values": {"formation_energy_eV_per_atom": -2.609, "energy_above_hull_meV_per_atom": 0, "cohesive_energy_eV_per_atom": 5.58, "band_gap_eV": 4.49, "gap_is_direct": false, "least_direct_gap_eV": 4.64, "density_g_per_cm3": 3.91, "volume_Å3_per_atom": 12.26, "magnetic_order": "none", "dimensions_of_bonding": 3, "is_polar": false, "nearest_neighbours_Å": {"Be–O": 1.64, "Ge–O": 1.73, "Ca–O": 2.38}, "neighbours": {"Ca": "8 O (6 at 2.38 to 2.47 and 2 at 2.93 Å)", "Be": "4 O at 1.64 Å [BeO₄ tetrahedron]", "Ge": "4 O (1 at 1.73, 2 at 1.75 and 1 at 1.80 Å) [GeO₄ tetrahedron, angles 100 to 119°]", "O1": "2 Ge at 1.80 Å (129° apart) and 2 Ca at 2.46 Å", "O2": "1 Ge at 1.73 Å and 3 Ca (1 at 2.38 and 2 at 2.47 Å)", "O3": "1 Be at 1.64 Å, 1 Ge at 1.75 Å and 2 Ca at 2.41 and 2.93 Å"}, "shortest_distances_of_other_pairs_Å": {"Be–Ge": 2.88, "Ca–Ge": 3.06, "Ge–Ge": 3.25, "Ca–Ca": 3.49, "Ca–Be": 3.77}, "lowest_mixture_of_other_formulas": [{"formula": "CaGeO3", "space_group": "I4_1/a", "share_of_atoms": 0.833, "formation_energy_eV_per_atom": -2.536, "structure_is_from": "the Materials Project"}, {"formula": "BeO", "space_group": "P6_3mc", "share_of_atoms": 0.167, "formation_energy_eV_per_atom": -2.978, "structure_is_from": "the Materials Project"}], "energy_above_that_mixture_meV_per_atom": 0}, "structure": {"cell": {"a": 7.56, "c": 5.15}, "sites": [["Ca", "4e", 0.163, 0.663, 0.4832], ["Be", "2a", 0, 0, 0], ["Ge", "4e", 0.3481, 0.8481, 0.0294], ["O", "2c", 0, 0.5, 0.8199], ["O", "4e", 0.3605, 0.8605, 0.6953], ["O", "8f", 0.0913, 0.1516, 0.8152]], "relaxed_in": "r²SCAN", "before_relaxation": {"source": "a guess, made by putting other elements into another crystal's structure, and relaxing or resizing it with learned potentials", "space_group": "P-42_1m", "cell": {"a": 7.554, "c": 5.156}, "sites": [["Ca", "4e", 0.1624, 0.6624, 0.4843], ["Be", "2a", 0, 0, 0], ["Ge", "4e", 0.3477, 0.8477, 0.029], ["O", "2c", 0, 0.5, 0.8207], ["O", "4e", 0.3599, 0.8599, 0.6954], ["O", "8f", 0.0914, 0.1515, 0.8148]]}}, "notes_on_the_results": {"notes": ["Through its 8 O, Ca shares a face with 1 Ca, edges with 4 Ca and 3 Ge, and corners with 4 Be and 3 Ge. Through its 4 O, Be shares corners with 8 Ca and 4 Ge. Through its 4 O, Ge shares edges with 3 Ca, and corners with 3 Ca, 2 Be and 1 Ge (Ge–O–Ge 129°).", "The relaxed crystal is itself among the listed phases, one built by analogy with a form of Ca₂BeSi₂O₇.", "No moments survive from a start with parallel spins.", "The band gap is indirect, from a point near k = (0.29, 0.29, 0.47) to Γ. The least direct gap lies at Γ. Here k is in the reciprocal axes of the conventional cell."]}, "run_times": {"relaxation_and_ground_state": ["The learned potential PET-MAD, first guess at the structure, which DFT may not use (24 atoms): 10 s on 4 vCPUs (AMD EPYC).", "r²SCAN single point, 2 runs (24 atoms): 17 s (175 k-points) and 23 s (45 k-points, spin-polarised) on 4 vCPUs.", "r²SCAN relaxation (24 atoms, 45 k-points, 4 steps): 7 s on 16 vCPUs (Intel Xeon).", "r²SCAN single point with band energies (24 atoms, 45 k-points, bands at 44 k-points): 27 s on 16 vCPUs (Intel Xeon).", "r²SCAN single point with band energies, 2 runs (24 atoms, 45 k-points): 12 s (bands at 10 k-points) and 31 s (bands at 20 k-points) on 4 vCPUs.", "Together these used 15 vCPU-minutes."]}}